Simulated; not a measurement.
{"formula": "AgCuGeSe3", "space_group": "Cc", "property": "surface energy and work function", "of": {"face": "(0 0 1)", "terminations": ["2 Se, with Se at 0.18 Å beneath it as cut", "Cu, with Ag at 0.09 Å beneath it as cut"]}, "method": {"name": "r²SCAN on a slab", "program": "dft", "known_error": "In our r²SCAN tests, work functions were 0.2 eV too low on average and up to 0.7 (37 faces of 16 crystals), and five elements' mean surface energies within 21% of measurement; compounds' are untested."}, "notes": ["The surface stress is rough: in our test on one face of a metal, it went from 0.8 to 1.9 N/m with the mesh and the thickness.", "The cut breaks 2.3 Ag–Se (2.64 Å), 2.3 Cu–Se (2.39 Å) and 2.3 Ge–Se (2.51 Å) bonds per nm², for the two new faces together.", "The slab's two sides differ, so its energy and stress are their means, and any pair of numbers is in the order of the terminations.", "The slab is bare and stoichiometric. A learned potential (PET-OMat) chose its cut and starting positions, from which r²SCAN relaxed it, with its middle held. A reconstruction may have been missed, and no other thickness was tried.", "The remaining notes are on the crystal's structure and ground state.", "r²SCAN puts Cu's and Ag's filled d levels too high, so such a compound's gap is typically 0.6 to 1.1 eV too narrow, and can close."], "caution": "Some of these results are doubtful; see the notes after them.", "structure": {"cell": {"a": 7.029, "b": 12.172, "c": 7.079, "beta": 111.36}, "sites": [["Ag", "4a", 0, 0.2505, 0], ["Cu", "4a", -0.0023, 0.0849, 0.4864], ["Ge", "4a", 0.0222, 0.417, 0.5151], ["Se", "4a", 0.3703, 0.0724, 0.6349], ["Se", "4a", 0.3823, 0.4305, 0.6252], ["Se", "4a", 0.4028, 0.2474, 0.103]], "relaxed_in": "r²SCAN", "starting_structure": "a calculated one from the Materials Project", "slab": {"atoms": 24, "thickness_A": 13.2, "surface_cell": {"a": 7.03, "b": 7.03, "gamma": 120.0}}}, "values": {"mean_surface_energy_J_per_m2": 0.36, "work_function_eV": [6.08, 4.88], "mean_tensile_surface_stress_averaged_over_directions_N_per_m": 0.4, "outer_atoms_move_out_from_slab_middle_A": [{"Se": -0.03}, {"Cu": -0.72}]}, "ground_state": {"method": "r²SCAN", "program": "dft", "energy_above_hull_meV_per_atom": 20, "magnetic_order": "none"}, "notes_on_the_results": {"notes": ["The atoms of so soft a crystal can stay where the learned potential left them, with forces under the limit, so the outer atoms' moves are unsure."]}, "run_times": {"this_property": ["The learned potential PET-OMat, first guess at the structure, which DFT may not use (12 atoms): 11 s on 4 vCPUs (Intel Xeon).", "The learned potential PET-OMat, screening and relaxations of candidate slabs, 3 runs (at most 128 atoms): from 64 s (1 face) to 6.4 min (14 faces) on 16 vCPUs (AMD EPYC), summing to 8.6 min.", "r²SCAN relaxation in a fixed cell, 5 runs (cell with vacuum): from 67 s (24 atoms, 36 k-points, 5 steps) to 3.8 min (48 atoms, 18 k-points, 7 steps) on 16 vCPUs (AMD EPYC), summing to 9.8 min.", "r²SCAN single point, 8 runs: from 69 s (24 atoms, 64 k-points, cell with vacuum) to 2.7 min (24 atoms, 384 k-points) on 16 vCPUs (AMD EPYC), summing to 13 min.", "r²SCAN single point (12 atoms, 640 k-points): 3.8 min on 4 vCPUs (Intel Xeon Platinum 8488C).", "r²SCAN single point with band energies, 4 runs (cell with vacuum): from 76 s (24 atoms, 64 k-points, bands at 20 k-points) to 3.1 min (48 atoms, 32 k-points, bands at 17 k-points) on 16 vCPUs (AMD EPYC), summing to 7.5 min.", "Together these used 11 vCPU-hours.", "These runs were for 5 cuts of its faces together."]}}